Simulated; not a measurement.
{"fragment": "Al(CH3CH(CH2)CH3)3", "formula": "AlC12H27", "covered_by": "dmap*, 3 in the cell, or 1.6 a nm²", "abbreviations": {"CH3CH(CH2)CH3": "isobutyl, C4H9", "dmap": "1-dimethylamino-2-propoxide, C5H12NO"}, "face": "θ-CuAl₂(001)", "about": "Part of a network of reactions for the thermal atomic layer deposition of CuAl2 on itself. The slab was cut from the crystal at rev-vdW-DF2's lattice (a = 6.044, c = 4.870 Å), and is 7.1 Å thick, with its lowest 55% of atoms held and Al outermost. In rev-vdW-DF2 it had the lowest surface energy of 29 endings of 9 low-index faces that aren't polar, each in its smallest cell, at chemical potentials midway between those of the film's equilibria with its two neighbouring solids. In rev-vdW-DF2's tests of this slab with Cl, CO and an adatom, a finer k-mesh than the energies' moved an energy of adsorption by up to 0.07 eV (5.8%), a wider cell (where the site was the same) by 0.02 eV (1.8%), and more held layers by 0.10 eV (8.0%), where the percentages are of those energies' mean size. The film is taken to be this form of the crystal, though it may grow in another, or be amorphous.", "method": "Plane-wave PAW DFT in our DFT code. rev-vdW-DF2 made the structures and vibrations, from starts that learned potentials proposed, and r²SCAN+rVV10, optB88-vdW and RPBE are single points on those structures. optB88-vdW is close kin to rev-vdW-DF2, so their agreement shows little. RPBE has no dispersion, so it binds large fragments too weakly, to the slab and to each other. A star marks what is adsorbed. Energies are electronic, with no zero-point energy unless they say so. PET-MAD ran with D3 dispersion. The slab is Al80Cu30, with its lowest 60 atoms held, in a cell of 1.83 nm² by 30 Å, with a dipole correction. Its k-mesh is 2×2 shifted for structures and 3×3 for energies, which are extrapolated from a Gaussian smearing of 0.2 eV. Each energy had a search for lower electronic states. rev-vdW-DF2's also tested for a magnet, and the other methods have spin only where it found one. In a bond or a structure the slab's atoms are marked (s) and the layer's (l), and z is from the slab's highest atom under the layer alone. Atoms count as bonded within 1.22 times the sum of their covalent radii plus 0.1 Å, and hollows of different stacking aren't told apart. Wavenumbers are with the slab held still, so by the reduced mass the stretch of a bond to one of its atoms is too low, by up to about half where that atom is much the lighter. The layer is held still too, so the stretch of a heavy atom's bond to one of its light atoms can be several times too low. The layer's copies are spectators, and whatever the equation names is added to them. Every structure has that same count, which stay whole on the slab but are arranged anew, and its energy is taken against the layer alone, as its own search arranged it, which needn't be the lowest way. What is added can squeeze the spectators into the rest of a small cell, which can cost more than on a wide face at this coverage. Only a metal atom that is added, bare or in a complex, may bond to spectators, and not if one of its ligands is their like. Any other bond to one counts as another species, and so as another step. Whether such a layer would form, or last at a process's temperature, isn't tested here.", "the_layer_alone_in_rev-vdW-DF2": {"copies_by_their_bonds": {"N to 1 Al; O to 2 Al": 3}}, "known_errors": ["Against 9 binding energies of H, O and small molecules on Ru, Rh and Ir, derived from measurements, the mean absolute error was 0.33 eV (29% of the mean size) in rev-vdW-DF2, 0.49 (43%) in r²SCAN+rVV10, 0.33 (29%) in optB88-vdW and 0.29 (25%) in RPBE. In rev-vdW-DF2, all of them were too strong. RPBE's error is mostly that of NH₃ and two alkanes, which it binds too weakly or not at all. In rev-vdW-DF2, 7 differences between them of over 0.2 eV (0.61 on average) were 25% off, and 100% had the right sign. So rev-vdW-DF2 missed our pass mark (0.2 eV and 25%, with differences under 50% off and 85% right in sign). Trends between faces are barely tested. No measured case had a halogen, a precursor or a large ligand, or was on Mo or a compound.", "In all 26 whole reactions that were checked against tabulated enthalpies (of metal halides, carbonyls and RuO₄), all four methods put the way from the gaseous precursor to the film too far uphill, by a mean 1.6 to 1.9 eV a molecule (47% to 57% of the mean size). Their spread doesn't show this error, and how it's shared among the steps is unknown.", "That check is of clean faces. Among spectators only two values were checked, water's binding among O on Ru and CO's barrier to burning among O on Rh (with 0.44 of a layer, against the measured 0.5), and the mean absolute error was 0.18 eV (20% of the mean size) in rev-vdW-DF2, 0.33 (37%) in r²SCAN+rVV10, 0.18 (21%) in optB88-vdW and 0.27 (30%) in RPBE. These are too few for a pass.", "A lower arrangement may exist. A fragment that is no step's reactant has seldom had such a start.", "Of 161 random states and tops on covered faces, a search twice as long from another seed found one lower by over 0.1 eV for 29 (18%), by 1.12 eV at most, and only a higher one for 25. It found one for 1 of the 2 that had none.", "In 14 random cases with no spin in the narrower cells, VASP's r²SCAN+rVV10 gave the saddles' heights over their two ends within 0.008 eV of this program's on average (1.0% of their mean size), and 0.04 eV at worst."], "search": "The learned potential PET-MAD relaxed 56 starts, and then 32 changes to the lowest. The starts brought the free molecule down onto the layer or into a hole in it, or took its poses from the clean face, so a lower form may lie behind a barrier. Some were set aside, as it broke up (8 starts). Another learned potential relaxed the lowest again. DFT relaxed 5 of the proposed structures. The given state is from one that was taken from the path of a step.", "reaction": "Al(CH3CH(CH2)CH3)3(g) → Al(CH3CH(CH2)CH3)3*", "its_energy_eV": {"covered": {"rev-vdW-DF2": -1.04, "r²SCAN+rVV10": -0.98, "optB88-vdW": -1.49, "RPBE": 1.24, "range": "2.73 eV, 230% of their mean size (0.51 eV without RPBE)", "signs": "differ, but only by RPBE's"}, "clean": {"rev-vdW-DF2": -1.32, "r²SCAN+rVV10": -1.38, "optB88-vdW": -1.46, "RPBE": 0.31}}, "rise_from_the_clean_face_eV": {"rev-vdW-DF2": 0.28, "r²SCAN+rVV10": 0.4, "optB88-vdW": -0.03, "RPBE": 0.93, "range": "0.96 eV, 234% of their mean size (0.43 eV without RPBE)", "signs": "too near zero to tell"}, "entrance": "PET-MAD pressed the molecule through the layer onto the slab and lifted it off in several ways, and DFT relaxed only the highest point of the lowest one or two, with the height of its centre held and springs that keep its bonds from stretching far, which can raise it. A point whose layer then moved by over 0.8 Å is passed over, so the easiest way in may be lower. It lay 6.3 Å from the slab, and at -0.17 eV against the free molecule in rev-vdW-DF2. So no clear barrier over the gas was seen, but the potential may hide one further in. The layer moved by up to 0.5 Å in that relaxation, so a point further in may lie higher.", "in_rev-vdW-DF2": {"bonded": "Al to 1 Al", "bonded_on_the_clean_face": "Al to 2 Al; C to 1 Al", "bonds_to_the_slab_Å": {"Al1–Al(s)": [2.79]}, "own_bonds_Å": {"Al1–C2": 2.03, "C2–C5": 1.53, "C5–C7": 1.53, "C5–C11": 1.54, "Al1–C15": 2.04, "C15–C18": 1.55, "C18–C20": 1.53, "C18–C24": 1.53, "Al1–C28": 2.04, "C28–C31": 1.55, "C31–C33": 1.53, "C31–C37": 1.53}, "bader_charge_e": "not given, as its basins were doubtful", "work_function_eV": {"the_layer_alone": 2.04, "with_it": 2.83}, "wavenumbers_cm-1": "38 45 49 52 71 73 78 83 93 104 112 121 131 136 148 167 196 248 257 262 265 280 287 293 308 335 344 370 381 398 414 421 422 541 554 581 602 640 655 797 801 805 893 894 901 923 930 932 933 937 941 992 996 1002 1025 1026 1041 1120 1124 1140 1142 1150 1153 1171 1181 1193 1280 1282 1291 1303 1306 1313 1332 1334 1335 1351 1353 1354 1373 1381 1387 1425 1428 1429 1434 1435 1437 1441 1443 1445 1451 1451 1456 2804 2839 2853 2861 2865 2877 2882 2888 2899 2902 2909 2914 2920 2920 2927 2955 2963 2970 2970 2972 2977 2980 2987 3000 3012 3014 3014", "to_the_nearest_spectators_Å": ["H22–H(l) 2.32", "H14–H(l) 2.33", "H29–H(l) 2.41"], "structure_Å": "Al1 0.00 0.00 2.70; C2 -1.62 -0.07 3.92; H3 -1.22 -0.43 4.90; H4 -2.23 -0.92 3.54; C5 -2.54 1.12 4.21; H6 -3.00 1.44 3.25; C7 -1.78 2.31 4.79; H8 -1.08 2.73 4.05; H9 -1.18 1.99 5.66; H10 -2.46 3.11 5.12; C11 -3.67 0.73 5.18; H12 -3.25 0.44 6.15; H13 -4.38 1.56 5.36; H14 -4.25 -0.14 4.80; C15 0.96 -1.79 2.91; H16 0.49 -2.63 2.37; H17 1.95 -1.68 2.44; C18 1.13 -2.21 4.40; H19 1.05 -1.31 5.05; C20 0.03 -3.17 4.84; H21 0.09 -3.38 5.92; H22 0.12 -4.12 4.30; H23 -0.97 -2.76 4.63; C24 2.50 -2.83 4.69; H25 3.31 -2.11 4.49; H26 2.67 -3.71 4.04; H27 2.59 -3.16 5.74; C28 1.33 1.51 3.07; H29 0.73 2.43 3.18; H30 1.95 1.68 2.17; C31 2.27 1.33 4.29; H32 1.79 0.65 5.02; C33 2.55 2.63 5.04; H34 3.11 3.33 4.40; H35 1.62 3.13 5.35; H36 3.16 2.45 5.94; C37 3.59 0.69 3.85; H38 4.14 1.39 3.20; H39 3.42 -0.22 3.26; H40 4.23 0.44 4.71; Al(s) -0.74 0.68 0.09; H(l) -1.43 -5.14 2.90; H(l) -4.68 -0.40 2.53; H(l) 2.15 4.10 2.17"}, "doubts": ["Some of these results are doubtful; see the notes after them."], "notes_on_the_results": {"doubts": ["In rev-vdW-DF2 1 of 5 starts of Al(CH3CH(CH2)CH3)3* didn't stay as they were. The lowest of those became Al(CH3CH(CH2)CH3)* + 2 CH3CH(CH2)CH3*, 0.41 eV below the given state, which may be short-lived.", "On PET-MAD 8 of 56 starts of Al(CH3CH(CH2)CH3)3* broke up, so it may split where it reaches the slab, as most of those starts put it in a ready hole in the layer. Its state is only the lowest that stayed whole.", "In rev-vdW-DF2 1 of 4 starts of Al(CH3CH(CH2)CH3)3* on the clean face didn't stay as they were. The lowest of those became Al(CH3CH(CH2)CH3)2* + CH3CH(CH2)CH3*, 0.08 eV above the given state, which may be short-lived."]}, "run_times": ["a search for a fragment's layers with the learned potential PET-MAD (300 atoms): 11,188 s on 16 vCPUs (AMD EPYC).", "anneals by molecular dynamics, and relaxations with a learned potential, and not DFT (167 atoms): 135 s on one shared H100.", "relaxations with a learned potential, and not DFT, 2 runs (167 to 207 atoms): 2 to 3 s each on one shared H100.", "rev-vdW-DF2 relaxation of a slab in our DFT code, 10 runs (167 to 207 atoms): 254 to 1,171 s each on 16 vCPUs (AMD EPYC, Intel Xeon).", "rev-vdW-DF2 single point on a slab in our DFT code, with a search for lower electronic states, 4 runs (167 atoms): 50 to 431 s each on 16 vCPUs (AMD EPYC, Intel Xeon).", "a search for a fragment's poses with the learned potential PET-MAD (150 atoms): 2,524 s on 16 vCPUs (AMD EPYC).", "a search for a fragment's poses among spectators with the learned potential PET-MAD (207 atoms): 4,698 s on 16 vCPUs (Intel Xeon).", "r²SCAN+rVV10 single point on a slab in our DFT code, with a search for lower electronic states, 2 runs (167 atoms): 335 to 399 s each on 16 vCPUs (AMD EPYC).", "optB88-vdW single point on a slab in our DFT code, with a search for lower electronic states, 2 runs (167 atoms): 110 to 390 s each on 16 vCPUs (AMD EPYC, Intel Xeon).", "RPBE single point on a slab in our DFT code, with a search for lower electronic states, 2 runs (167 atoms): 75 to 128 s each on 16 vCPUs (AMD EPYC, Intel Xeon).", "rev-vdW-DF2 single point on a slab in our DFT code, with a search for lower electronic states, 3 runs (167 to 207 atoms): 177 to 322 s each on 32 vCPUs (AMD EPYC, Intel Xeon).", "rev-vdW-DF2 force constants of an adsorbate by finite differences in our DFT code, 7 runs (207 atoms): 1,152 to 2,884 s each on 16 vCPUs (AMD EPYC, Intel Xeon).", "r²SCAN+rVV10 single point on a slab in our DFT code, with a search for lower electronic states, 2 runs (207 atoms): 242 to 383 s each on 32 vCPUs (AMD EPYC, Intel Xeon).", "optB88-vdW single point on a slab in our DFT code, with a search for lower electronic states, 2 runs (207 atoms): 88 to 147 s each on 32 vCPUs (AMD EPYC, Intel Xeon).", "RPBE single point on a slab in our DFT code, with a search for lower electronic states, 2 runs (207 atoms): 134 to 144 s each on 32 vCPUs (Intel Xeon).", "rev-vdW-DF2 relaxation with a molecule's height held in our DFT code, with the learned potential PET-MAD choosing the steps (207 atoms): 672 s on 16 vCPUs (Intel Xeon).", "a run of our DFT code that needed more memory (167 atoms): 418 s on 16 vCPUs (Intel Xeon)."]}